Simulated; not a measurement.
{"formula": "ZnHf(SO4)3", "space_group": "R3c", "property": "surface energy and band edges", "of": {"face": "(1 0 -1 0)", "terminations": ["0.5 O (out of 2 O), with 2 O at 0.14 Å and 2 O at 0.40 Å beneath it as cut", "1.5 O (out of 2 O), with 2 O at 0.21 Å and S at 0.84 Å beneath it as cut"]}, "method": {"name": "r²SCAN on a slab", "program": "dft"}, "notes": ["The cut shares one plane's atoms unevenly between the two sides, and a face that ends in a whole plane can have very different values.", "The slab's two sides differ, so its energy and stress are their means, and any pair of numbers is in the order of the terminations.", "The slab is bare and stoichiometric. A learned potential (PET-OMat) chose its cut.", "The values leave out spin–orbit coupling.", "The remaining notes are on the crystal's structure and ground state.", "The gap in r²SCAN is typically 20 to 30% too narrow, by our tests."], "caution": "Some of these results are doubtful; see the notes after them.", "structure": {"cell": {"a": 8.683, "c": 22.781}, "sites": [["Zn", "6a", 0, 0, 0.0016], ["Hf", "6a", 0, 0, 0.2086], ["S", "18b", 0.0095, 0.2933, 0.1023], ["O", "18b", 0.0334, 0.2084, 0.7596], ["O", "18b", 0.0443, 0.2155, 0.0513], ["O", "18b", 0.1573, 0.4615, 0.8216], ["O", "18b", 0.1545, 0.47, 0.1139]], "relaxed_in": "r²SCAN", "starting_structure": "a calculated one from the Materials Project", "slab": {"atoms": 238, "thickness_A": 17.5, "surface_cell": {"a": 8.68, "b": 22.78, "gamma": 90.0}}}, "values": {"mean_surface_energy_J_per_m2": null, "ionisation_energy_eV": null, "electron_affinity_eV": null}, "ground_state": {"method": "r²SCAN", "program": "dft", "energy_above_hull_meV_per_atom": 0, "magnetic_order": "none"}, "notes_on_the_results": {"notes": ["As cut, the slab has an electric field inside, from a polar cut or from charge that passes between its sides, and it wasn't relaxed. Another termination of this face needn't have one. Such a field tilts a slab's levels, and makes its energy depend on its thickness. So its figures are unreliable, and none is given as a value.", "The cut breaks 4.0 Zn–O (2.05 Å), 3.5 Hf–O (2.05 to 2.07 Å) and 0.5 S–O (1.50 Å) bonds per nm², for the two new faces together."], "on_the_method": {"known_error": "None applies, since it gives no value."}}, "run_times": {"this_property": ["The learned potential PET-OMat, first guess at the structure, which DFT may not use (34 atoms): 17 s on 4 vCPUs (AMD EPYC).", "The learned potential PET-OMat, screening and relaxations of candidate slabs, 8 runs: from 12 s (at most 128 atoms) to 15 min (at most 200 atoms, 6 faces) on 16 vCPUs (AMD EPYC), summing to 56 min.", "r²SCAN single point, 17 runs: from 40 s (102 atoms, 2 k-points, cell with vacuum) to 22 min (204 atoms, 20 k-points, cell with vacuum) on 16 vCPUs, summing to 93 min.", "r²SCAN single point, 5 runs (34 atoms): from 55 s to 1.8 min (both of those: 36 k-points) on 4 vCPUs (Intel Xeon), summing to 6.6 min.", "r²SCAN single point (238 atoms, 21 k-points, cell with vacuum): 18 min on 32 vCPUs (Intel Xeon).", "r²SCAN relaxation in a fixed cell, 4 runs (cell with vacuum): from 2.5 min (170 atoms, 4 k-points, 8 steps) to 7.8 min (170 atoms, 2 k-points, 11 steps) on 16 vCPUs, summing to 18 min.", "r²SCAN single point with band energies, 2 runs (cell with vacuum): 6.7 min (170 atoms, 6 k-points, bands at 14 k-points) and 11 min (238 atoms, 3 k-points, bands at 10 k-points) on 16 vCPUs (Intel Xeon).", "r²SCAN single point with band energies (34 atoms, 16 k-points, bands at 1 k-point): 26 s on 4 vCPUs (Intel Xeon).", "HSE06 single point with band energies (34 atoms, 16 k-points, bands at 1 k-point): 58 s on 16 vCPUs (Intel Xeon).", "HSE06 single point (102 atoms, 2 k-points, cell with vacuum): 4.2 min on 16 vCPUs (Intel Xeon).", "Together these used 60 vCPU-hours.", "These runs were for 6 cuts of its faces together."]}}